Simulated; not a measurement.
{"formula": "YbMnGe", "space_group": "P-62m", "property": "magnetic ground state among collinear orders", "method": {"name": "r²SCAN", "program": "dft", "known_error": "On metals of V to Ni other than oxides and halides in our tests, it told rightly whether a magnet has a net moment or is an antiferromagnet in 82 of 96, made strong magnets' net moments 14% too large on average, and gave moments to 13 of 22 that have no magnetic order. Its competing phases and elements may have used any of our builds. Put on one zero, their energies agreed within 0.13 meV per atom in nine of ten, but about one magnetic run in fifty ended in another state."}, "notes": ["The moments are spins alone, and a site's is that within a sphere whose radius is about 0.4 of its atom's shortest bond.", "A label such as Ge2 counts that element's sites, in the structure's order.", "The values with spin–orbit coupling rest on a further run, with no atom moved and the spins started along c. All the others leave it out.", "A real form can lie above another if it is made at high pressure or temperature. DFT can also misrank two forms, as r²SCAN puts rutile above anatase, and hcp Co above bcc.", "r²SCAN binds trivalent Yb too weakly, by about 0.6 eV for each Yb atom beyond its usual error, and divalent YbCl₂ by 0.4, in our tests against measurement. It also puts Yb's filled 4f levels too high, which narrows the gap of a compound of divalent Yb or closes it.", "Plain r²SCAN's moments in the antiferromagnetic metals that we tested were about right where the measured ones are large, but 1 to 2 μB too high where those are about 2 μB or less. Plain r²SCAN also gives moments, small or large, to many metals that have no magnetic order.", "r²SCAN's large moments on Mn made several metals' volumes over 5% too large in our tests."], "caution": "Some of these results are doubtful; see the notes after them.", "values": {"magnetic_order": "antiferromagnetic", "kind_of_order_is_decided_in_this_method": false, "net_moment_μB_per_formula_unit": 0.0, "site_moments_μB": {"Yb": [0.29, -0.29, 0.23, -0.23], "Mn": [4.0, -4.0, 3.95, -3.95], "Ge2": [0.08, -0.08, 0.0]}, "with_spin_orbit": {"sizes_of_spin_moments_μB": {"Yb": 0.18, "Mn": 3.95}}, "without_it_on_the_same_k_points": {"sizes_of_spin_moments_μB": {"Yb": 0.25, "Mn": 3.97}}, "list_of_orders": [{"order": "the ground state's order (spins opposed in 2/3 of the Mn–Mn pairs at 2.97 Å, none at 4.26 Å, 1/3 at 4.70 Å and 2/3 at 7.03 Å)", "energy_meV_per_magnetic_atom": -160}, {"order": "spins opposed in 2/3 of the Mn–Mn pairs at 2.97 Å, none at 4.26 Å, 2/3 at 4.70 Å and none at 7.03 Å", "energy_meV_per_magnetic_atom": -156}, {"order": "spins opposed in 2/3 of the Mn–Mn pairs at 2.97 Å, all at 4.26 Å, 2/3 at 4.70 Å and 2/3 at 7.03 Å", "energy_meV_per_magnetic_atom": -142}, {"order": "spins opposed in 2/3 of the Mn–Mn pairs at 2.97 Å, all at 4.26 Å, 2/3 at 4.70 Å and none at 7.03 Å", "energy_meV_per_magnetic_atom": -141}, {"order": "parallel spins", "energy_meV_per_magnetic_atom": 0}]}, "structure": {"cell": {"a": 6.968, "c": 4.261}, "sites": [["Yb", "3f", 0.4233, 0, 0], ["Mn", "3g", 0.7636, 0, 0.5], ["Ge", "1a", 0, 0, 0], ["Ge", "2d", "1/3", "2/3", 0.5]], "relaxed_in": "r²SCAN", "starting_structure": "a measured one from the Crystallography Open Database"}, "ground_state": {"method": "r²SCAN", "program": "dft", "energy_above_hull_meV_per_atom": 17}, "notes_on_the_results": {"notes": ["By their coarse meshes of k-points, the list's energies can be several meV off.", "The crystal lies 17 meV per atom above another structure of this formula, a measured one (COD 1531477) in space group Pnma.", "The magnetic order is undecided, since the lowest states are too close to rank with confidence. One of them has a net moment of 1.6 μB per formula unit, and the values are for another. Spins are opposed in 2/3 of the Mn–Mn pairs at 2.85 Å. The spins form (100) layers 1.4 to 3.2 Å apart, three up and three down.", "This is the lowest state found from nine collinear starts. The list's distances and energies, per Mn, are from rougher runs with fewer k-points, on the structure relaxed from parallel spins. With the two compared states relaxed and with the full k-points, this state lies 173 meV per Mn below parallel spins. The list leaves out further states, from −139 up.", "In its magnetic order, a distortion strains the crystal by up to 0.4% and shifts atoms by up to 0.02 Å, which is averaged out in the structure that is given.", "Spin–orbit coupling takes the ground state's density of states at the Fermi level from 1.06 to 2.37 per eV per atom. So large a change may come from a sharp peak, and is then unreliable."]}}